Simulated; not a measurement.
{"formula": "In2(O2)F6", "space_group": "Fmmm", "property": "orbital make-up of the electronic states", "method": {"name": "r²SCAN+rVV10, with Löwdin's projections of the states", "program": "our DFT code", "known_error": "In our tests on 61 crystals, our DFT code and VASP agreed within 0.05 eV on a centre and 1 point on a share nine times in ten, but another choice of orbitals often changes a share by 10 to 60% of itself, and typically moves a centre by 0.1 eV, or by 0.3 for an early metal's d and 0.7 for a metal's p."}, "notes": ["Our DFT code projects the states on free atoms' orbitals, made orthogonal by Löwdin's method, and our own script averages over energy, so counts and shares are approximate.", "A shell's centre is the mean energy of the middle 80% of its filled states, over all its element's atoms, and its marks are the means around their 10% and 90% points. Its count includes its share of the bonds, so a formally empty shell has one too.", "What a shell has below the lowest energy that is counted, as in the 2s bands of N, O and F, is left out, so its count can be short.", "Energies are from the valence-band top, and states are counted down to −12 eV, or −17 for In 5s. A shell may have gaps between its marks, so its centre is a mean and needn't be a level. Weight in a distant band can pull a mark far out, and the centre too.", "The shares of the highest filled and the lowest empty state are means over any states that are degenerate with them. Those within 0.3 eV can differ, since a flatter band nearby can outweigh that state.", "The rest of the states lies in shells that aren't named, such as most elements' outer s, or in no orbital, as between the atoms.", "These states are calculated without spin–orbit coupling, which would split In 5p.", "The remaining notes are on the crystal's structure and ground state.", "Where the moments lie on non-metals, the gap in r²SCAN+rVV10 can be far narrower than a hybrid functional's.", "r²SCAN+rVV10 can choose the wrong magnetic order, or give one to a crystal that really has none."], "caution": "The crystal's structure or ground state is in some doubt; see the notes after the results.", "structure": {"cell": {"a": 6.527, "b": 8.291, "c": 12.473}, "sites": [["In", "8f", 0.25, 0.25, 0.25], ["O", "8g", 0.0923, 0, 0], ["F", "8d", 0.25, 0, 0.25], ["F", "16m", 0, 0.2431, 0.3545]], "relaxed_in": "r²SCAN+rVV10", "starting_structure": "a calculated one from the Alexandria database"}, "values": {"filled_shells": {"In 5s": {"electrons_per_atom": 0.4, "centre_eV": -6.57, "lower_mark_eV": -7.2, "upper_mark_eV": -5.2}, "In 5p": {"electrons_per_atom": 0.5, "centre_eV": -4.86, "lower_mark_eV": -6.1, "upper_mark_eV": -3.8}, "O 2p": {"electrons_per_atom": 3.7, "centre_eV": -4.49, "lower_mark_eV": -7.0, "upper_mark_eV": 0.0}, "F 2p": {"electrons_per_atom": 5.5, "centre_eV": -3.8, "lower_mark_eV": -5.7, "upper_mark_eV": -3.0}}, "shares_within_0.3_eV_of_the_valence_band_top_percent": {"O 2p": 99, "F 2p": 1}, "shares_within_0.3_eV_of_the_conduction_band_bottom_percent": {"In 5s": 69, "F 2p": 15, "In 5p": 3, "O 2p": 2, "the rest": 12}, "shares_of_the_highest_filled_state_percent": {"O 2p": 100}, "shares_of_the_lowest_empty_state_percent": {"In 5s": 73, "F 2p": 14, "the rest": 13}, "other_spins_edge_below_the_valence_band_top_eV": 2.75, "other_spins_edge_above_the_conduction_band_bottom_eV": 0.03, "top_and_bottom_have_opposite_spins": false}, "ground_state": {"method": "r²SCAN+rVV10", "program": "our DFT code", "energy_above_hull_meV_per_atom": 91, "magnetic_order": "ferromagnetic", "kind_of_order_is_decided_in_this_method": false}, "notes_on_the_results": {"notes": ["The remaining notes are on the crystal's structure and ground state.", "The magnetic order is undecided, since the lowest states are too close to rank with confidence."]}, "run_times": {"this_property": ["Our DFT code, r²SCAN+rVV10 single point with density of states (10 atoms, 6×6×6 k-mesh, 12×12×12 k-mesh for the density of states, spin-polarised): 29 s on 16 vCPUs (AMD EPYC)."]}}